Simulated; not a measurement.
{"formula": "CsMnAcBr6", "space_group": "P-31c", "property": "relaxed structure and formation energy", "method": {"name": "r²SCAN+U+rVV10 (U = 1.7 eV on Mn)", "program": "dft", "known_error": "On oxides and halides with a U in our tests, it missed measured formation enthalpies by 0.03 eV per atom and volumes by 2% on average."}, "notes": ["A learned potential took the relaxation's first steps, and DFT finished it. No distortion of lower symmetry was looked for, except any that an order of spins or orbitals brings, so the crystal may be unstable against one.", "The values with spin–orbit coupling rest on a further run, with no atom moved and the spins started along c. All the others leave it out.", "The hull is built from a list of measured and predicted phases of these elements, in the same method. Most of those were relaxed by a learned potential and then loosely by DFT, which in a few left the potential's cell as it was.", "The energies of the metals with a U, and of O₂, F₂ and Cl₂, each have a shift that is fitted to measured formation enthalpies.", "The formation energy is relative to bcc Cs, Mn's fitted energy, fcc Ac and solid Br₂.", "Our list of phases has no other structure of this formula, so none was compared.", "Actinium has no stable isotope, so this crystal is radioactive.", "In our tests on five chlorides and bromides, the gap in r²SCAN with a U was up to 1.5 eV too narrow.", "r²SCAN+U+rVV10 can choose the wrong magnetic order, or give one to a crystal that really has none."], "caution": "Some of these results are doubtful; see the notes after them.", "values": {"formation_energy_eV_per_atom": -1.858, "energy_above_hull_meV_per_atom": 119, "band_gap_eV": 4.16, "gap_is_direct": true, "least_direct_gap_eV": 4.16, "density_g_per_cm3": 4.0, "volume_Å3_per_atom": 41.24, "magnetic_order": "ferromagnetic", "kind_of_order_is_decided_in_this_method": false, "net_moment_μB_per_formula_unit": 5.0, "formation_energy_with_spin_orbit_eV_per_atom": -1.853, "band_gap_with_spin_orbit_eV": 4.11, "dimensions_of_bonding": 3, "is_polar": false, "nearest_neighbours_Å": {"Mn–Br": 2.71, "Ac–Br": 3.03, "Cs–Br": 3.55}, "neighbours": {"Cs": "6 Br at 3.55 Å [CsBr₆ octahedron, angles 86 to 94°]", "Mn": "6 Br at 2.71 Å [MnBr₆ octahedron, angles 88 to 97°]", "Ac": "6 Br at 3.03 Å [AcBr₆ octahedron, angles 77 to 97°]", "Br": "1 Mn at 2.71 Å, 1 Ac at 3.03 Å and 1 Cs at 3.55 Å"}, "lowest_mixture_of_other_formulas": [{"formula": "CsMnBr3", "space_group": "P6_3/mmc", "share_of_atoms": 0.556, "formation_energy_eV_per_atom": -1.643, "structure_is_from": "the Materials Project"}, {"formula": "AcBr3", "space_group": "P6_3/m", "share_of_atoms": 0.444, "formation_energy_eV_per_atom": -2.394, "structure_is_from": "the Materials Project"}], "energy_above_that_mixture_meV_per_atom": 119}, "structure": {"cell": {"a": 7.483, "c": 15.306}, "sites": [["Cs", "2b", 0, 0, 0], ["Mn", "2c", "1/3", "2/3", 0.25], ["Ac", "2d", "2/3", "1/3", 0.25], ["Br", "12i", 0.0329, 0.3889, 0.1434]], "relaxed_in": "r²SCAN+U+rVV10 (U = 1.7 eV on Mn)", "before_relaxation": {"source": "a calculated one from the Alexandria database", "space_group": "P-31c", "cell": {"a": 7.547, "c": 16.015}, "sites": [["Cs", "2b", 0, 0, 0], ["Mn", "2c", "1/3", "2/3", 0.25], ["Ac", "2d", "2/3", "1/3", 0.25], ["Br", "12i", 0.0328, 0.3895, 0.1483]]}}, "notes_on_the_results": {"notes": ["Through its 6 Br, Mn shares edges with 3 Ac. Through its 6 Br, Ac shares edges with 3 Mn. That count leaves out Cs.", "The magnetic order is undecided, since the lowest states are too close to rank with confidence. The spins lie 7.5 Å or more apart and hardly couple, so they would be paramagnetic at all but the lowest temperatures.", "The gap depends on the order: in r²SCAN+U+rVV10 and on the same k-points, another state, with opposed spins and no net moment, has a gap that is 0.13 eV wider.", "Occupations of the d shells' natural orbitals, out of 1 for each spin, with U = 1.7 eV on Mn: Mn, majority 1.00 × 5 and minority 0.09 × 2, 0.02 × 3.", "The band gap is direct, at Γ. Both edges of the gap belong to the majority spin."]}, "run_times": {"relaxation_and_ground_state": ["The learned potential PET-OMat, first guess at the structure, which DFT may not use (18 atoms): 7 s on 4 vCPUs (Intel Xeon).", "r²SCAN+U+rVV10 single point, 3 runs (18 atoms, 18 k-points, spin-polarised): from 62 s (light settings) to 3.0 min on 4 vCPUs, summing to 5.4 min.", "r²SCAN+U+rVV10 single point, 5 runs (spin-polarised, light settings): from 44 s (36 atoms, 9 k-points) to 1.7 min (36 atoms, 16 k-points) on 16 vCPUs (Intel Xeon), summing to 6.5 min.", "r²SCAN+U+rVV10 relaxation, 3 runs (18 atoms, spin-polarised): from 93 s (75 k-points, 2 steps) to 6.0 min (18 k-points, 14 steps) on 16 vCPUs (Intel Xeon), summing to 11 min.", "r²SCAN+U+rVV10 single point with band energies, 3 runs (18 atoms, spin-polarised): from 39 s (12 k-points, bands at 11 k-points) to 71 s (75 k-points, bands at 31 k-points) on 16 vCPUs (Intel Xeon), summing to 2.9 min.", "r²SCAN+U+rVV10+SOC single point with band energies (18 atoms, 12 k-points, bands at 11 k-points): 3.8 min on 16 vCPUs (Intel Xeon).", "Together these used 6.9 vCPU-hours."]}}